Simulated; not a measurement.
{"formula": "Sn5GeTe7", "space_group": "C2/m", "property": "relaxed structure and formation energy", "method": {"name": "r²SCAN+rVV10", "program": "dft"}, "notes": ["The values with spin–orbit coupling rest on a further run, with no atom moved. All the others leave it out.", "The hull is built from a list of measured and predicted phases of these elements, in the same method. Most of those were relaxed by a learned potential and then loosely by DFT, which in a few left the potential's cell as it was.", "The states at the Fermi level are averaged over about 0.1 eV.", "A label such as Sn1 counts that element's sites, in the structure's order.", "The formation energy is relative to grey Sn, diamond Ge and trigonal Te.", "Our list of phases has no other structure of this formula, so none was compared."], "values": {"formation_energy_eV_per_atom": -0.198, "energy_above_hull_meV_per_atom": 38, "cohesive_energy_eV_per_atom": 3.19, "band_gap_eV": 0.0, "states_at_fermi_level_per_eV_per_atom": 0.45, "unenhanced_sommerfeld_coefficient_mJ_per_K2_per_mol_of_atoms": 1.07, "density_g_per_cm3": 6.31, "volume_Å3_per_atom": 31.57, "magnetic_order": "none", "formation_energy_with_spin_orbit_eV_per_atom": -0.191, "band_gap_with_spin_orbit_eV": 0.0, "states_at_fermi_level_with_spin_orbit_per_eV_per_atom": 0.44, "dimensions_of_bonding": 3, "is_polar": false, "nearest_neighbours_Å": {"Ge–Te": 2.84, "Sn–Te": 2.94}, "neighbours": {"Sn1, Sn2, Sn3 and Sn5": "6 Te at 2.99 to 3.24 Å [SnTe₆ octahedron, angles 84 to 95°]", "Sn4 and Sn6": "6 Te at 2.94 to 3.24 Å [SnTe₆ octahedron, angles 83 to 94°]", "Ge": "5 Te (2 at 2.84, 1 at 2.86 and 2 at 3.28 Å)", "Te1": "5 Sn (2 at 2.99, 1 at 3.15 and 2 at 3.24 Å)", "Te2": "1 Ge at 2.86 Å and 5 Sn (2 at 3.09, 1 at 3.22 and 2 at 3.24 Å)", "Te3": "3 Sn (2 at 2.98 and 1 at 3.00 Å) and 2 Ge at 3.28 Å", "Te4": "3 Sn (1 at 2.94 and 2 at 2.99 Å)", "Te5 and Te6": "6 Sn at 3.09 to 3.22 Å", "Te7": "2 Ge at 2.84 Å and 2 Sn at 2.99 and 3.21 Å"}, "lowest_mixture_of_other_formulas": [{"formula": "SnTe", "space_group": "Fm-3m", "share_of_atoms": 0.615, "formation_energy_eV_per_atom": -0.283, "structure_is_from": "the Materials Project"}, {"formula": "SnGeTe3", "space_group": "P-31m", "share_of_atoms": 0.385, "formation_energy_eV_per_atom": -0.161, "structure_is_from": "Alexandria"}], "energy_above_that_mixture_meV_per_atom": 38}, "structure": {"cell": {"a": 14.596, "b": 4.321, "c": 26.032, "beta": 91.25}, "sites": [["Sn", "2a", 0, 0, 0], ["Sn", "2c", 0, 0, 0.5], ["Sn", "4i", 0.2705, 0, 0.4218], ["Sn", "4i", 0.2801, 0, 0.0776], ["Sn", "4i", 0.436, 0, 0.8535], ["Sn", "4i", 0.4418, 0, 0.6493], ["Ge", "4i", 0.1594, 0, 0.7171], ["Te", "4i", 0.0886, 0, 0.8906], ["Te", "4i", 0.0932, 0, 0.6131], ["Te", "4i", 0.1836, 0, 0.3164], ["Te", "4i", 0.1942, 0, 0.1788], ["Te", "4i", 0.3615, 0, 0.9636], ["Te", "4i", 0.3629, 0, 0.5345], ["Te", "4i", 0.452, 0, 0.2513]], "relaxed_in": "r²SCAN+rVV10", "before_relaxation": {"source": "a calculated one from the Alexandria database", "space_group": "Cm", "cell": {"a": 14.894, "b": 4.407, "c": 25.865, "beta": 90.95}, "sites": [["Sn", "2a", 0, 0, 0], ["Sn", "2a", 0.0034, 0, 0.6555], ["Sn", "2a", 0.1574, 0, 0.4311], ["Sn", "2a", 0.16, 0, 0.2291], ["Sn", "2a", 0.2855, 0, 0.7242], ["Sn", "2a", 0.2909, 0, 0.928], ["Sn", "2a", 0.4393, 0, 0.5003], ["Sn", "2a", 0.4503, 0, 0.1564], ["Sn", "2a", 0.721, 0, 0.578], ["Sn", "2a", 0.7246, 0, 0.0783], ["Ge", "2a", 0.5697, 0, 0.8586], ["Ge", "2a", 0.8802, 0, 0.2976], ["Te", "2a", 0.0818, 0, 0.5422], ["Te", "2a", 0.0871, 0, 0.1126], ["Te", "2a", 0.1819, 0, 0.8293], ["Te", "2a", 0.2691, 0, 0.3277], ["Te", "2a", 0.3609, 0, 0.6129], ["Te", "2a", 0.363, 0, 0.0444], ["Te", "2a", 0.528, 0, 0.3965], ["Te", "2a", 0.5341, 0, 0.2654], ["Te", "2a", 0.6331, 0, 0.6893], ["Te", "2a", 0.634, 0, 0.9637], ["Te", "2a", 0.8088, 0, 0.4674], ["Te", "2a", 0.8155, 0, 0.1924], ["Te", "2a", 0.9139, 0, 0.7588], ["Te", "2a", 0.9158, 0, 0.8914]]}}, "notes_on_the_results": {"notes": ["DFT reaches this structure both by itself and after a learned potential has taken the relaxation's first steps. No distortion of lower symmetry was looked for, except any that an order of spins or orbitals brings, so the crystal may be unstable against one.", "The crystal's relaxation began in space group Cm with 26 atoms in the primitive cell, and ended within 0.03 Å of the higher symmetry of space group C2/m.", "Through its 6 Te, each Sn shares edges with 7 to 12 Sn and 0 to 3 Ge, and corners with 4 to 5 Sn (Sn–Te–Sn 118 to 179°) and 0 to 2 Ge. Through its 5 Te, Ge shares edges with 5 Sn and 2 Ge, and corners with 5 Sn.", "No lower state came from starting with parallel or opposed spins."], "on_the_method": {"known_error": "On compounds with a large volume per atom in our tests, it missed measured formation enthalpies by 0.06 eV per atom and volumes by 1.7% on average. Its competing phases and elements may have used any of our builds. Put on one zero, their energies agreed within 0.13 meV per atom in nine of ten, but about one magnetic run in fifty ended in another state."}}, "run_times": {"relaxation_and_ground_state": ["The learned potential PET-MAD, first guess at the structure, which DFT may not use (26 atoms): 11 s on 4 vCPUs (Intel Xeon).", "r²SCAN+rVV10 single point, 15 runs: from 14 s (26 atoms, 48 k-points, light settings) to 89 s (52 atoms, 24 k-points, spin-polarised, light settings) on 16 vCPUs, summing to 13 min.", "r²SCAN+rVV10 relaxation, 4 runs (26 atoms): from 1.7 min (24 k-points, 8 steps) to 2.6 min (48 k-points, 11 steps) on 16 vCPUs, summing to 8.5 min.", "r²SCAN+rVV10 single point with band energies (26 atoms, 54 k-points, bands at 105 k-points): 2.8 min on 16 vCPUs (Intel Xeon).", "r²SCAN+rVV10 single point with density of states (26 atoms, 40 k-points, 320-point k-mesh for the density of states): 2.2 min on 16 vCPUs (Intel Xeon).", "r²SCAN+rVV10+SOC single point with density of states (26 atoms, 40 k-points, 320-point k-mesh for the density of states): 7.3 min on 16 vCPUs (Intel Xeon).", "Together these used 9.0 vCPU-hours."]}}